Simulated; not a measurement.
{"formula": "TaRuAs", "space_group": "F-43m", "property": "Seebeck coefficient against doping and temperature", "of": {"carriers": "holes"}, "method": {"name": "Boltzmann equation at a constant relaxation time, on r²SCAN's bands with spin–orbit coupling", "program": "The DFT code and BoltzTraP2 26.3.1", "known_error": "In our tests on 18 doped crystals with gaps under 1 eV in r²SCAN, it missed 76 measured coefficients by 24 μV/K in the median, and nine in ten by under 100."}, "notes": ["BoltzTraP2 interpolated the bands from 153 k-points that symmetry leaves distinct, and misses further points near the edges by about 1 meV.", "Each mass is that of one parabolic band with as many holes and the same conductivity or Seebeck coefficient. Those are of the holes alone, and count the undoped crystal's own among them.", "While one sign of carrier conducts, the coefficient depends on how the relaxation time changes with energy, and not on its length. The second set of values has scattering in proportion to the density of states, which in doped crystals missed measurements by more, nearly always falling short, and sometimes had the wrong sign.", "Doping only moves the Fermi level in the static crystal's bands, which is crude at 10²¹ per cm³. Phonon drag and polarons are left out, and whether the crystal can be so doped or so heated isn't calculated."], "caution": "Some of these results are doubtful; see the notes after them.", "values": {"net_doping_per_cm3": [1e+18, 1e+19, 1e+20, 1e+21], "seebeck_coefficient_microvolt_per_K": {"300 K": [577, 381, 199, 76], "600 K": [690, 495, 302, 136], "900 K": [177, 541, 364, 184]}, "seebeck_coefficient_with_scattering_by_density_of_states_microvolt_per_K": {"300 K": [509, 312, 132, 44], "600 K": [603, 415, 225, 83], "900 K": [-272, 410, 284, 116]}, "conductivity_over_relaxation_time_1e18_per_ohm_m_s": {"300 K": [0.04, 0.4, 4.0, 38], "600 K": [0.039, 0.39, 3.9, 37], "900 K": [0.089, 0.38, 3.7, 36]}, "undoped_seebeck_coefficient_microvolt_per_K": {"600 K": -253, "900 K": -168}, "undoped_seebeck_coefficient_with_scattering_by_density_of_states_microvolt_per_K": {"600 K": -629, "900 K": -428}, "undoped_conductivity_over_relaxation_time_1e18_per_ohm_m_s": {"600 K": 0.0029, "900 K": 0.091}, "undoped_carriers_of_each_sign_per_cm3": {"600 K": 2.4e+16, "900 K": 8.3e+17}, "fermi_level_below_the_valence_band_top_eV": {"300 K": [-0.11, -0.05, 0.03, 0.16], "600 K": [-0.27, -0.15, -0.03, 0.14], "900 K": [-0.44, -0.29, -0.11, 0.11]}, "conductivity_mass_in_electron_masses": {"300 K": [0.7, 0.7, 0.71, 0.73], "600 K": [0.72, 0.72, 0.73, 0.75], "900 K": [0.76, 0.76, 0.76, 0.78]}, "seebeck_mass_in_electron_masses": {"300 K": [1.9, 1.9, 2.0, 2.6], "600 K": [2.3, 2.3, 2.4, 2.7], "900 K": [2.6, 2.6, 2.6, 2.8]}, "highest_power_factor_over_relaxation_time_1e10_W_per_m_K2_s": {"300 K": 23, "600 K": 70, "900 K": 120}, "doping_at_that_power_factor_per_cm3": {"300 K": 7e+20, "600 K": 1e+21, "900 K": 1e+21}, "seebeck_coefficient_at_that_power_factor_microvolt_per_K": {"300 K": 91, "600 K": 136, "900 K": 184}, "with_a_coefficient_of_at_least_100_microvolt_per_K": {"highest_power_factor_over_relaxation_time_1e10_W_per_m_K2_s": {"300 K": 23}, "doping_at_that_power_factor_per_cm3": {"300 K": 6e+20}, "seebeck_coefficient_at_that_power_factor_microvolt_per_K": {"300 K": 100}}, "gap_of_these_bands_eV": 0.86}, "structure": {"cell": {"a": 5.934}, "sites": [["Ta", "4a", 0, 0, 0], ["Ru", "4c", 0.25, 0.25, 0.25], ["As", "4b", 0.5, 0.5, 0.5]], "relaxed_in": "r²SCAN", "starting_structure": "a calculated one from the Alexandria database"}, "ground_state": {"method": "r²SCAN", "program": "dft", "energy_above_hull_meV_per_atom": 0, "magnetic_order": "none"}, "notes_on_the_results": {"notes": ["The undoped crystal's own electrons and holes change the coefficient by 10 μV/K or more up to 10¹⁹ per cm³ at 900 K, and the second set's often at heavier doping and lower temperature too. Those values hang on the gap, and on giving electrons and holes the same relaxation time. r²SCAN usually makes a gap too narrow. HSE06 gives these bands a gap of 1.32 eV.", "The bands have a gap of 0.86 eV, against a gap of 0.88 eV without spin–orbit coupling.", "Within 0.3 eV of their top, the valence bands have maxima at L (4 valleys) and at L (4 valleys, 0.08 eV lower). Valleys with a barrier of under 15 meV between them count as one.", "The undoped values hang on the gap, and the coefficient above all on the assumption that electrons and holes have the same relaxation time. At 600 K they hold only for a perfect crystal, since a real one's defects can outnumber so few carriers. At 300 K the gap is too wide for the sums to give them.", "The highest power factor is sought among the dopings of 10¹⁷ to 10²¹ per cm³ that give the coefficient the carriers' own sign, and leave the Fermi level within 0.5 eV of the gap. At 600 and 900 K it is still rising at one of those limits. At 300 K its coefficient is under 100 μV/K in size, so the carriers' own conduction of heat would leave a poor thermoelectric.", "The remaining notes are on the crystal's structure and ground state.", "At its size, the gap in r²SCAN is typically 20 to 40% too narrow, by our tests, and can be under half the real one."]}, "run_times": {"this_property": ["r²SCAN+SOC single point with band energies, 3 runs (3 atoms, 7×7×7 k-mesh): from 11 s (bands at 35 k-points) to 24 s (bands at 113 k-points) on 4 vCPUs (Intel Xeon), summing to 50 s.", "BoltzTraP2, band interpolation and Boltzmann transport (3 atoms, 10 bands, 153 irreducible k-points): 10 s on 4 vCPUs (AMD EPYC).", "BoltzTraP2, band interpolation and search for valleys (3 atoms, 10 bands, 153 irreducible k-points): 6 s on 4 vCPUs (AMD EPYC).", "Together these used 4.4 vCPU-minutes."]}}